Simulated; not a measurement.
{"formula": "Na2SiTeO6", "space_group": "R3", "property": "spin–orbit splittings at the band edges", "method": {"name": "r²SCAN with spin–orbit coupling", "program": "dft", "known_error": "In our tests on 11 semiconductors with no atom heavier than tellurium, r²SCAN's split-off energies were typically 5% under the measured ones (in Carrier and Wei, arXiv:cond-mat/0403409), while its gaps are usually too narrow, and its spin splittings have had only one test against measurement (Sakano et al., arXiv:1205.3005)."}, "notes": ["The bands, and so the gap, were made self-consistent with spin–orbit coupling, with no atom moved.", "Coordinates of k are in the reciprocal axes of the conventional cell.", "The remaining notes are on the crystal's structure and ground state.", "The gap in r²SCAN is typically 20 to 30% too narrow, by our tests."], "values": {"r²SCAN_gap_without_the_coupling_eV": 4.12, "r²SCAN_gap_with_the_coupling_eV": 4.12, "valence_top_at": "near k = (0.46, −0.31, 0.33)", "conduction_bottom_at": "Γ", "valence_spin_splitting_meV": 3, "conduction_spin_splitting_meV": 0, "conduction_spin_splitting_coefficient_α_eV_Å": "under 0.05"}, "structure": {"cell": {"a": 4.982, "c": 15.865}, "sites": [["Na", "3a", 0, 0, 0], ["Na", "3a", 0, 0, 0.2841], ["Si", "3a", 0, 0, 0.479], ["Te", "3a", 0, 0, 0.8045], ["O", "9b", 0.0123, 0.6178, 0.2079], ["O", "9b", 0.0243, 0.3948, 0.0757]], "relaxed_in": "r²SCAN", "starting_structure": "a calculated one, made by putting other elements into a structure from the Materials Project or the Crystallography Open Database and relaxing it with the learned potential PET-OMat"}, "ground_state": {"method": "r²SCAN", "program": "dft", "energy_above_hull_meV_per_atom": 24, "magnetic_order": "none"}, "notes_on_the_results": {"notes": ["Without the coupling, neither edge is a threefold level that lies clear of the other bands, so no split-off energy is given.", "Spins at the valence edge: the band's two branches lie 3.4 meV apart. The edge is a valley away from the k-points at which time reversal makes them meet, so it has no linear coefficient.", "Spins at the conduction edge: the band's two branches lie within 1 meV of each other. Near Γ they have no splitting that is linear in k, or one with a coefficient under 0.05 eV Å. The fit gives about 0.005, which is too small to be resolved here."]}, "run_times": {"this_property": ["r²SCAN+SOC single point with band energies (10 atoms, 98 k-points, with a search for the band edges over many further k-points): 16 s on 16 vCPUs (Intel Xeon)."]}}